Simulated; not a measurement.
{"formula": "SrMg8Zn4", "space_group": "I4/mmm", "property": "optical response and colour of a metal", "method": {"name": "r²SCAN", "program": "dft", "known_error": "In our tests on 21 metals, its reflectance near 633 nm missed the measured one by 4 percentage points in the median, but by 19 to 28 in copper, TiN and AuAl₂, and in an earlier test by 38 in VN."}, "notes": ["The spectrum is that of independent particles, without local fields or spin–orbit coupling. The free electrons' damping isn't calculated, but taken as 0.1 eV. The transitions between bands are smeared by 0.1 eV, and their lifetimes, which would smooth peaks and dips, are left out.", "A reflectance is a flat surface's at normal incidence, and the colour is that of its mirror reflection in daylight. They and ε are means over polarisations. The film is free-standing and has that mean ε, and the sunlight is AM1.5G. The sphere is far smaller than the wavelength, and a value for a range is a mean over photon energy.", "The lowest plasmon is taken as the first energy at which ε₁ rises through zero with an ε₂ under 2, or under 5 if that zero is sharp. The strongest peak of energy loss can lie far higher. Over 8 eV ε₁ often grazes zero, so the plasmon can be many eV wide, and another zero could have counted. Its energy hasn't been tested against measurement."], "structure": {"cell": {"a": 9.88, "c": 5.527}, "sites": [["Sr", "2a", 0, 0, 0], ["Mg", "8i", 0.3496, 0, 0], ["Mg", "8j", 0.282, 0.5, 0], ["Zn", "8f", 0.25, 0.25, 0.25]], "relaxed_in": "r²SCAN", "starting_structure": "a calculated one from the Alexandria database"}, "values": {"unscreened_plasma_energy_of_free_electrons_eV": 5.13, "least_unscreened_plasma_energy_over_polarisations_eV": 4.63, "polarisation_of_plasmon_and_onset": "along c", "lowest_plasmon_eV": 11.29, "interband_onset_eV": null, "reflectance_percent": {"450 nm": 78, "550 nm": 79, "633 nm": 80, "650 nm": 80}, "permittivity_at_633_nm": {"ε1": -25, "ε2": 20}, "interband_ε2": {"0.5 eV": 129, "0.75 eV": 71, "1 eV": 53, "1.25 eV": 48, "1.5 eV": 34, "2 eV": 18, "3 eV": 6.9, "5 eV": 1.6}, "plasmonic_quality_−ε1/ε2_at_633_nm": 1.3, "colour_CIELAB": {"L*": 91, "a*": 0, "b*": 1, "C*": 1}, "sunlight_absorbed_by_an_opaque_piece_percent": 20, "daylight_through_a_10_nm_film_percent": 20, "width_of_hyperbolic_range_eV": 0.0, "absorption_of_a_small_sphere_in_water_um2_per_um3": {"400 to 700 nm": 9.8, "700 to 1350 nm": 2.4}, "mean_interband_ε2_from_800_to_2500_nm": 61}, "ground_state": {"method": "r²SCAN", "program": "dft", "energy_above_hull_meV_per_atom": 5, "magnetic_order": "none"}, "notes_on_the_results": {"notes": ["The free electrons' plasma energy is 5.13 eV (4.6 across c and 6.0 along c). The plasmon is given for light polarised along c, where the crystal conducts best. With the transitions between bands, the lowest plasmon lies at 11.29 eV, where that polarisation's ε₁ rises through zero and ε₂, with the free electrons' part, is 0.22.", "For light polarised along c, the ε₂ of the transitions between bands is already over 1 at 0.3 eV, the lowest energy that is looked at, so no onset is given. A clear window, in which it stays under 1 just above the plasmon, is looked for only where the plasmon lies under 5 eV.", "At 633 nm, depending on the polarisation, it reflects 78% across c and 83% along c, a contrast of 5 points.", "The absorption of a small sphere of it in water has no strong, clear peak between 0.5 and 5 eV, but rises to 271 μm² per μm³ by 5 eV. The sphere's plasmon needs ε₁ near −3.5 and a small ε₂."]}, "run_times": {"this_property": ["r²SCAN single point with independent-particle optics (13 atoms, 256 k-points, 82 empty bands, k·p interpolation between the k-points): 23 min on 4 vCPUs (AMD EPYC)."]}}